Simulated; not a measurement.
{"material": "Hf0.5Zr0.5O2 with Ca on 3.12% of the cation sites and Ta on 6.25% of the cation sites, stress-free", "series": ["Hf0.5Zr0.5O2 with 1 X on cation sites and 2 Ta on cation sites, in a cell of 32 formula units, stress-free: the element X changes", "Fluorite oxides with 1 Ca on cation sites and 2 Ta on cation sites, in a cell of 32 formula units, stress-free: the host changes", "Hf0.5Zr0.5O2 with n Ca on cation sites and 2n Ta on cation sites, in a cell of 32 formula units, stress-free: the number n changes"], "method": "Plane-wave PAW DFT in our DFT code, with static nuclei, in a neutral periodic cell of 32 formula units, Zr15Hf14Ta2CaO64. Structures were searched with the learned potential PET-MAD, which also proposed the steps, and relaxed on r²SCAN+rVV10's forces at the k-point (¼, ¼, ¼). Values in r²SCAN, PBEsol and LDA are each relaxed again in that functional, on its own lattice, and HSE06's are single points on the r²SCAN+rVV10 structures. Energies, gaps and charges are taken on four k-points that include Γ, after a search for lower electronic states, which also tries spin in the main method, and in the others if the gap is narrow. A gap is between the last filled and the first empty level there, a defect's included. The smooth cutoff is centred at 570 eV, or 510 eV in HSE06. The cell's edges are free and its angles held, but for the monoclinic phase's own. The polar phase's long axis is a, its polar and spacer layers alternate along b, and its polar axis is c. Space groups are those of the pure oxides. Each phase was tested for a plateau by relaxing its atoms further, towards 0.001 eV/Å, and then its cell if they moved, and any fall of over 0.5 meV per formula unit was kept. The cations are in one fixed quasi-random arrangement. Coordinations are Hoppe's effective ones, with their weighted bond lengths. The search for the tetragonal phase leans against forms in which Hf and Zr lose their eighth bond, and of two searches for a sevenfold phase, one that keeps it whole is preferred to one that half collapses. Two cells' levels are lined up by the mean electrostatic potential at their O atoms. There is no vibrational, surface or interface energy.", "known_errors": ["The checks against measurements give mean differences, for r²SCAN+rVV10 unless another method is named. Our marks were set beforehand. A value's is in brackets, and changes between compositions or stresses have to be within 50% of their size, with 80% going the right way.", "The polar phase's lattice constants, against measured ones of HfO2 with Ce, Y or Zr and of ZrO2: 0.6% off on 16 values (mark 1%). This met our marks.", "The HSE06 gap, against a film of Hf0.5Zr0.5O2: 6% too high on 1 value (mark 10%). This met our marks.", "The tetragonal phase's energy over the monoclinic's at 0 K, against the heats of that change in hot HfO2 and ZrO2: 28% too high on 2 values (mark 30%); the change is 98% off. This missed our marks.", "Whether the dopants with which one lab found a high remanent polarisation (Y, La, Sr, Ba, Nd, Sm and Er) favour polar over monoclinic HfO2, at 6.25%, more than those with a low one (Al, Ga, In, Mg, Co and Ni): 42 of 42 pairs go the right way. This met our marks. The order within either group wasn't tested.", "Which way HfO2's phases move with more Y, Sr, Ba, Mg or Ce, against experiment: 5 of 6 go the right way. This met our marks. The wrong one is Mg's.", "Other dopants weren't checked, nor the effects of vacancies or strain.", "VASP's r²SCAN+rVV10 differs by 6% on 23 energies (of 36 meV per formula unit on average).", "In undoped crystals, on 33 energies (of 47 meV per formula unit on average), the differences from the RPA are 6% for r²SCAN+rVV10, 33% for r²SCAN, 13% for PBEsol, 35% for LDA and 50% for HSE06.", "A doped cell's stress-free phases are searched twice, the second time harder. So a lower form may remain.", "Another quasi-random arrangement of the dopants changed 84 energies between phases by 24% on average, and 28 meV per formula unit at most."], "doubts": ["Some of these results are doubtful; see the notes after them."], "energy_over_the_polar_phase_meV_per_formula_unit": {"monoclinic (P2₁/c)": {"r²SCAN+rVV10": -36.6, "r²SCAN": -52.8, "PBEsol": -54.0, "LDA": -41.9, "HSE06": -62.6, "methods_agree_on_the_sign": "yes"}, "antipolar orthorhombic (Pbca)": {"r²SCAN+rVV10": -17.4, "r²SCAN": -13.5, "PBEsol": -14.6, "LDA": -16.6, "HSE06": -11.1, "methods_agree_on_the_sign": "yes"}, "tetragonal (P4₂/nmc)": {"r²SCAN+rVV10": 40.4, "r²SCAN": 41.2, "PBEsol": 38.4, "LDA": 32.2, "HSE06": 39.7, "methods_agree_on_the_sign": "yes"}, "non-polar orthorhombic (Pbcn)": {"r²SCAN+rVV10": 82.6, "r²SCAN": 40.5, "PBEsol": 79.5, "HSE06": 13.1, "methods_agree_on_the_sign": "yes among these, but there is no value in LDA"}}, "lowest_of_these": {"r²SCAN+rVV10": "monoclinic", "r²SCAN": "monoclinic", "PBEsol": "monoclinic", "LDA": "monoclinic", "HSE06": "monoclinic"}, "r²SCAN+rVV10_over_the_polar_phase_in_two_other_quasi_random_arrangements_searched_once_meV_per_formula_unit": [{"monoclinic": -38.7, "antipolar": -16.8, "tetragonal": 31.7, "Pbcn": 71.6}, {"monoclinic": -38.7, "antipolar": -15.0, "tetragonal": 45.0, "Pbcn": 70.7}], "changes": {"from": "Hf0.5Zr0.5O2, stress-free", "the monoclinic (P2₁/c) phase's energy over the polar phase's, in meV per formula unit": {"r²SCAN+rVV10": 2.3, "r²SCAN": 2.9, "PBEsol": 2.4, "LDA": 2.3, "HSE06": 3.0, "methods_agree_on_the_sign": "yes"}, "the antipolar orthorhombic (Pbca) phase's energy over the polar phase's, in meV per formula unit": {"r²SCAN+rVV10": -0.6, "r²SCAN": -0.5, "PBEsol": -0.6, "LDA": -0.7, "HSE06": -0.6, "methods_agree_on_the_sign": "too close to tell"}, "the tetragonal (P4₂/nmc) phase's energy over the polar phase's, in meV per formula unit": {"r²SCAN+rVV10": -13.5, "r²SCAN": -15.2, "PBEsol": -12.1, "LDA": -7.0, "HSE06": -14.5, "methods_agree_on_the_sign": "yes"}, "the non-polar orthorhombic (Pbcn) phase's energy over the polar phase's, in meV per formula unit": {"r²SCAN+rVV10": -5.7, "r²SCAN": -6.0, "PBEsol": -6.0, "HSE06": -6.4, "methods_agree_on_the_sign": "yes among these, but there is no value in LDA"}, "the polar phase's gap, in eV": {"r²SCAN+rVV10": -0.42, "r²SCAN": -0.41, "PBEsol": -0.37, "LDA": -0.4, "HSE06": -0.43, "methods_agree_on_the_sign": "yes"}, "the polar phase's last filled and first empty levels, in eV": {"HSE06": [0.05, -0.38]}}, "phases": {"polar orthorhombic (Pca2₁)": {"search": "PET-MAD relaxed 51 starts, of which 51 kept this phase, and r²SCAN+rVV10 refined 2.", "r²SCAN+rVV10": {"a_b_c_A": [5.252, 5.037, 5.064], "volume_per_cation_site_A3": 33.49, "by_element": {"Ta": {"coordination": 6.7, "bond_A": 2.047, "bader_charge_e": 3.04}, "Hf": {"coordination": 6.7, "bond_A": 2.131, "bader_charge_e": 2.73}, "Zr": {"coordination": 6.7, "bond_A": 2.143, "bader_charge_e": 2.69}, "Ca": {"coordination": 6.8, "bond_A": 2.297, "bader_charge_e": 1.58}, "O": {"coordination": 3.4, "bond_A": 2.131, "bader_charge_e": -1.35}}, "mean_anion_shifts_from_fluorite_A": {"tetragonal_along_a": 0.354, "polar_along_c": 0.287, "antipolar_along_c": 0.285}, "rms_shift_from_the_pure_phase_A": 0.07}, "r²SCAN": {"a_b_c_A": [5.269, 5.048, 5.08]}, "PBEsol": {"a_b_c_A": [5.244, 5.032, 5.058]}, "LDA": {"a_b_c_A": [5.198, 4.994, 5.015]}, "gap_eV": {"r²SCAN+rVV10": 4.16, "r²SCAN": 4.17, "PBEsol": 3.66, "LDA": 3.65, "HSE06": 5.29}}, "monoclinic (P2₁/c)": {"search": "PET-MAD relaxed 51 starts, of which 51 kept this phase, and r²SCAN+rVV10 refined 2.", "r²SCAN+rVV10": {"a_b_c_A": [5.27, 5.105, 5.208], "angles_deg": [90.0, 90.0, 99.1], "volume_per_cation_site_A3": 34.58, "by_element": {"Ta": {"coordination": 6.7, "bond_A": 2.047, "bader_charge_e": 3.04}, "Hf": {"coordination": 6.7, "bond_A": 2.127, "bader_charge_e": 2.72}, "Zr": {"coordination": 6.7, "bond_A": 2.138, "bader_charge_e": 2.68}, "Ca": {"coordination": 6.8, "bond_A": 2.288, "bader_charge_e": 1.57}, "O": {"coordination": 3.4, "bond_A": 2.129, "bader_charge_e": -1.34}}}, "r²SCAN": {"a_b_c_A": [5.31, 5.13, 5.203], "angles_deg": [90.0, 90.0, 99.4]}, "PBEsol": {"a_b_c_A": [5.281, 5.11, 5.194], "angles_deg": [90.0, 90.0, 99.6]}, "LDA": {"a_b_c_A": [5.224, 5.064, 5.161], "angles_deg": [90.0, 90.0, 99.5]}, "gap_eV": {"r²SCAN+rVV10": 4.13, "r²SCAN": 4.09, "PBEsol": 3.57, "LDA": 3.58, "HSE06": 5.22}, "last_filled_and_first_empty_levels'_shifts_from_the_polar_phase_eV": {"HSE06": [-0.01, -0.08]}}, "antipolar orthorhombic (Pbca)": {"search": "PET-MAD relaxed 51 starts, of which 51 kept this phase, and r²SCAN+rVV10 refined 2.", "r²SCAN+rVV10": {"a_b_c_A": [5.238, 5.01, 5.067], "volume_per_cation_site_A3": 33.25, "by_element": {"Ta": {"coordination": 6.7, "bond_A": 2.049, "bader_charge_e": 3.04}, "Hf": {"coordination": 6.8, "bond_A": 2.134, "bader_charge_e": 2.73}, "Zr": {"coordination": 6.8, "bond_A": 2.147, "bader_charge_e": 2.69}, "Ca": {"coordination": 6.8, "bond_A": 2.3, "bader_charge_e": 1.58}, "O": {"coordination": 3.4, "bond_A": 2.133, "bader_charge_e": -1.35}}}, "r²SCAN": {"a_b_c_A": [5.248, 5.024, 5.082]}, "PBEsol": {"a_b_c_A": [5.232, 5.005, 5.06]}, "LDA": {"a_b_c_A": [5.193, 4.966, 5.017]}, "gap_eV": {"r²SCAN+rVV10": 4.17, "r²SCAN": 4.16, "PBEsol": 3.66, "LDA": 3.67, "HSE06": 5.31}, "last_filled_and_first_empty_levels'_shifts_from_the_polar_phase_eV": {"HSE06": [-0.07, -0.06]}}, "tetragonal (P4₂/nmc)": {"search": "PET-MAD relaxed 51 starts, of which 51 kept this phase, and r²SCAN+rVV10 refined 6.", "r²SCAN+rVV10": {"a_b_c_A": [5.16, 5.094, 5.088], "volume_per_cation_site_A3": 33.43, "by_element": {"Ta": {"coordination": 5.5, "bond_A": 1.972, "bader_charge_e": 3.02}, "Hf": {"coordination": 6.7, "bond_A": 2.135, "bader_charge_e": 2.74}, "Zr": {"coordination": 6.9, "bond_A": 2.158, "bader_charge_e": 2.7}, "Ca": {"coordination": 7.9, "bond_A": 2.361, "bader_charge_e": 1.59}, "O": {"coordination": 3.3, "bond_A": 2.138, "bader_charge_e": -1.35}}, "rms_shift_from_the_pure_phase_A": 0.29, "share_of_Hf_and_Zr_with_eight_bonds_of_those_that_vacancies_allow": 0.41}, "r²SCAN": {"a_b_c_A": [5.185, 5.101, 5.098]}, "PBEsol": {"a_b_c_A": [5.149, 5.087, 5.081]}, "LDA": {"a_b_c_A": [5.096, 5.049, 5.039]}, "gap_eV": {"r²SCAN+rVV10": 4.17, "r²SCAN": 4.2, "PBEsol": 3.66, "LDA": 3.67, "HSE06": 5.31}, "last_filled_and_first_empty_levels'_shifts_from_the_polar_phase_eV": {"HSE06": [-0.06, -0.04]}}, "non-polar orthorhombic (Pbcn)": {"search": "PET-MAD relaxed 51 starts, of which 51 kept this phase, and r²SCAN+rVV10 refined 2.", "r²SCAN+rVV10": {"a_b_c_A": [5.705, 4.943, 5.21], "volume_per_cation_site_A3": 36.73, "by_element": {"Ta": {"coordination": 5.7, "bond_A": 1.991, "bader_charge_e": 3.05}, "Hf": {"coordination": 5.8, "bond_A": 2.079, "bader_charge_e": 2.74}, "Zr": {"coordination": 5.7, "bond_A": 2.093, "bader_charge_e": 2.7}, "Ca": {"coordination": 5.9, "bond_A": 2.257, "bader_charge_e": 1.59}, "O": {"coordination": 2.8, "bond_A": 2.081, "bader_charge_e": -1.35}}}, "r²SCAN": {"a_b_c_A": [5.744, 4.94, 5.232]}, "PBEsol": {"a_b_c_A": [5.709, 4.937, 5.204]}, "gap_eV": {"r²SCAN+rVV10": 4.72, "r²SCAN": 4.71, "PBEsol": 4.21, "HSE06": 5.85}, "last_filled_and_first_empty_levels'_shifts_from_the_polar_phase_eV": {"HSE06": [-0.32, 0.23]}}}, "r²SCAN+rVV10_structure_of_the_polar_phase": {"cell_A": [[10.503, 0.0, 0.0], [0.0, 10.074, 0.0], [0.0, 0.0, 10.128]], "fractional_positions": {"Ta": "0.0172 0.0084 0.0012; 0.5159 0.5120 0.4972", "Hf": "0.0158 0.0104 0.5001; 0.9809 0.2425 0.7508; 0.0177 0.5104 0.4997; 0.9858 0.7386 0.2488; 0.2642 0.2431 0.5037; 0.2655 0.7403 0.4965; 0.4842 0.2395 0.2462; 0.4835 0.2427 0.7501; 0.5151 0.5098 0.0009; 0.4835 0.7410 0.2503; 0.7330 0.0091 0.7494; 0.7649 0.2411 0.9983; 0.7653 0.2411 0.4994; 0.7641 0.7413 0.0032", "Zr": "0.9851 0.2428 0.2494; 0.0158 0.5090 0.0005; 0.9859 0.7409 0.7482; 0.2359 0.0088 0.2516; 0.2341 0.0076 0.7506; 0.2681 0.2445 0.0035; 0.2325 0.5064 0.7483; 0.2635 0.7369 0.0034; 0.5157 0.0071 0.9978; 0.5146 0.0112 0.4993; 0.4828 0.7414 0.7503; 0.7346 0.0069 0.2499; 0.7354 0.5061 0.2494; 0.7340 0.5090 0.7499; 0.7682 0.7435 0.4995", "Ca": "0.2370 0.5065 0.2529", "O": "0.1327 0.1382 0.1220; 0.1164 0.1466 0.3768; 0.1323 0.1471 0.6281; 0.1068 0.1376 0.8784; 0.0583 0.4034 0.1711; 0.1787 0.4086 0.4522; 0.0587 0.4136 0.6873; 0.1823 0.4087 0.9287; 0.1212 0.6549 0.1196; 0.1144 0.6527 0.3808; 0.1341 0.6459 0.6255; 0.1167 0.6455 0.8731; 0.0609 0.9149 0.1759; 0.1832 0.9131 0.4336; 0.0642 0.9124 0.6814; 0.1792 0.9143 0.9379; 0.3861 0.0956 0.1260; 0.3675 0.1139 0.3756; 0.3831 0.1055 0.6263; 0.3653 0.1082 0.8747; 0.3224 0.3247 0.1759; 0.4356 0.3511 0.4354; 0.3144 0.3354 0.6852; 0.4364 0.3413 0.9280; 0.3913 0.6153 0.1195; 0.3813 0.6076 0.3844; 0.3867 0.6012 0.6225; 0.3653 0.6038 0.8737; 0.3124 0.8363 0.1874; 0.4307 0.8453 0.4284; 0.3132 0.8373 0.6794; 0.4287 0.8425 0.9271; 0.6336 0.1441 0.1246; 0.6174 0.1483 0.3761; 0.6328 0.1463 0.6259; 0.6179 0.1451 0.8740; 0.5649 0.4113 0.1812; 0.6778 0.4149 0.4380; 0.5605 0.4137 0.6736; 0.6829 0.4101 0.9295; 0.6358 0.6445 0.1268; 0.6153 0.6414 0.3775; 0.6308 0.6423 0.6221; 0.6149 0.6450 0.8764; 0.5674 0.9076 0.1790; 0.6817 0.9103 0.4298; 0.5661 0.9109 0.6813; 0.6846 0.9084 0.9288; 0.8879 0.1020 0.1195; 0.8657 0.1055 0.3754; 0.8815 0.1066 0.6247; 0.8678 0.1004 0.8771; 0.8100 0.3334 0.1807; 0.9272 0.3441 0.4289; 0.8117 0.3377 0.6815; 0.9284 0.3395 0.9275; 0.8799 0.6033 0.1257; 0.8673 0.6076 0.3746; 0.8832 0.6058 0.6253; 0.8646 0.6133 0.8757; 0.8160 0.8378 0.1819; 0.9328 0.8441 0.4302; 0.8158 0.8402 0.6823; 0.9368 0.8493 0.9380"}}, "notes_on_the_results": {"doubts": ["The cell that is listed as tetragonal is so only on average. It has distorted with the cell's own period, and only 41% of the Hf and Zr that could have eight bonds keep them. An undistorted tetragonal phase would lie higher.", "In LDA, the Pbcn phase relaxed to a structure nearer to the polar phase. It ended 0.07 Å rms from the pure polar phase, with 0 atoms over 0.7 Å from its sites, and 2% of the way to another variant of it."]}, "run_times": ["one phase's search with PET-MAD, and its r²SCAN+rVV10 relaxations in our DFT code, 20 runs (96 atoms): 114 to 904 s each on 8 vCPUs (AMD EPYC, AMD EPYC 9755, Intel Xeon).", "tighter r²SCAN+rVV10 relaxations of the phases in our DFT code, 15 runs (96 atoms): 65 to 146 s each on 8 vCPUs (AMD EPYC 9755, Intel Xeon 6975P-C).", "r²SCAN+rVV10 single points in our DFT code, with a search for lower electronic states and Bader charges (96 atoms): 2,128 s on 8 vCPUs (AMD EPYC 9755).", "the phases, bands and saddle relaxed again in r²SCAN, in our DFT code, with steps from PET-MAD (96 atoms): 2,533 s on 8 vCPUs (AMD EPYC 9755).", "tighter r²SCAN relaxations of the phases in our DFT code (96 atoms): 350 s on 8 vCPUs (AMD EPYC 9755).", "r²SCAN single points in our DFT code, with a search for lower electronic states (96 atoms): 880 s on 8 vCPUs (AMD EPYC 9755).", "the phases, bands and saddle relaxed again in PBEsol, in our DFT code, with steps from PET-MAD (96 atoms): 1,257 s on 8 vCPUs (AMD EPYC 9755).", "tighter PBEsol relaxations of the phases in our DFT code (96 atoms): 328 s on 8 vCPUs (Intel Xeon 6975P-C).", "PBEsol single points in our DFT code, with a search for lower electronic states (96 atoms): 294 s on 8 vCPUs (AMD EPYC 9755).", "the phases, bands and saddle relaxed again in LDA, in our DFT code, with steps from PET-MAD (96 atoms): 2,708 s on 8 vCPUs (AMD EPYC 9755).", "tighter LDA relaxations of the phases in our DFT code (96 atoms): 215 s on 8 vCPUs (AMD EPYC 9755).", "LDA single points in our DFT code, with a search for lower electronic states (96 atoms): 208 s on 8 vCPUs (AMD EPYC 9755).", "HSE06 single points in our DFT code, with a search for lower electronic states, 2 runs (96 atoms): 76 to 84 s each on one H100.", "r²SCAN+rVV10 single points in our DFT code, with a search for lower electronic states, 3 runs (96 atoms): 200 to 310 s each on 8 vCPUs (AMD EPYC 9755)."]}